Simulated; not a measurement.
{"formula": "YBO2Se", "space_group": "Cmc2_1", "property": "point defect", "of": {"defect": "F on O's site", "site": ["O", "4a", 0, 0.116, 0.5155]}, "method": {"name": "r²SCAN supercell at one k-point, searched from several starting structures in PBEsol, corrected for its size, and set against HSE06's band edges", "program": "VASP 6.6.1, with our DFT code for the band edges and the permittivity, and pydefect 0.10.1 for the correction"}, "notes": ["Charges from +1 to −1 were calculated, in a supercell of 50 atoms whose images lie 9.7 Å apart. There, at one mean-value k-point, away from Γ, VASP relaxed twelve defect structures with PBEsol, and then, with r²SCAN, the best at each charge that the defect held. A relaxation stops, often at its first step in the second functional, once it is predicted to gain under 4 meV more in the first or 8 meV in the second, and that gain is counted. One that runs out of steps may have up to 50 meV left. The size correction (after Kumagai and Oba) uses a static permittivity of 6.2 to 11.4 by axis. Of two sites it is on the one that is lowest at a charge of +1, by 1.66 eV in PBEsol. Its other charges were started only there, and on another site its levels may differ.", "The remaining notes are on the crystal's structure and ground state.", "The gap in r²SCAN is typically 20 to 30% too narrow, by our tests."], "caution": "Some of these results are doubtful; see the notes after them.", "structure": {"cell": {"a": 5.635, "b": 16.49, "c": 4.18}, "sites": [["Y", "4a", 0, 0.1805, 0], ["B", "4a", 0, 0.0403, 0.4118], ["O", "4a", 0, 0.0315, 0.0808], ["O", "4a", 0, 0.116, 0.5155], ["Se", "4a", 0, 0.31, 0.5076]], "relaxed_in": "r²SCAN", "starting_structure": "a calculated one from the Open Quantum Materials Database"}, "values": {"host_band_gap_eV": 3.28, "stable_charges": [1, 0, -1], "transition_levels": [{"charges": "+1/0", "above_valence_band_eV": 2.58, "below_conduction_band_eV": 0.7}, {"charges": "0/-1", "above_valence_band_eV": 2.9, "below_conduction_band_eV": 0.38}], "formation_energy_with_fermi_level_at_valence_band_top_eV": {"+1": -0.05, "0": 2.54, "-1": 5.43}, "formation_energy_with_fermi_level_in_mid_gap_eV": 1.6, "growth_for_these_energies": {"favours_the_defect": "most", "chemical_potentials_from_elements_at_0_K_eV": {"F": -4.51, "O": -4.12}, "in_equilibrium_with": ["solid Y₂Se₃ from the Materials Project", "solid B₆O from the Materials Project", "solid YF₃ from the Materials Project", "solid YB₅O₉ from the Materials Project"]}, "unpaired_electrons": {"+1": 0, "0": 1, "-1": 0}, "capture_of_a_carrier": {"charge_before": 0, "captures": "hole", "zero_phonon_line_eV": 2.58, "relaxation_energy_eV": 2.39, "mean_phonon_energy_meV": 79, "huang_rhys_factor": 30.3, "classical_barrier_to_nonradiative_capture_eV": 0.0, "emission_peak_if_radiative_eV": null, "emission_width_at_300_K_eV": null}}, "ground_state": {"method": "r²SCAN", "program": "our DFT code", "energy_above_hull_meV_per_atom": 0, "magnetic_order": "none"}, "notes_on_the_results": {"notes": ["Aligned by the mean electrostatic potential, HSE06's valence-band top lies 0.30 eV below r²SCAN's, and its conduction-band bottom 0.21 eV above r²SCAN's, whose gap is 2.78 eV with the supercell's settings. Unless it is said below, a deep level stays put while those edges move, so its depth changes by that edge's shift.", "At a charge of +1, it has 1 B at 1.36 Å, where O had 1 B at 1.32 Å. At a charge of 0, with one unpaired electron and 74% of the atoms' spin on one B, it has 1 B at 1.51 Å, where O had 1 B at 1.32 Å. At a charge of −1, it has 2 Y at 2.24 to 2.31 Å and 1 B at 2.35 Å, where O had 1 B at 1.32 Å and 2 Y at 2.29 to 2.40 Å, and lies 1.1 Å off the site, and one B atom has moved 0.7 Å off its site.", "At a charge of 0 the defect can capture a hole from the valence-band top, which frees 2.58 eV. The atoms then move, by 4.1 amu^½ Å in mass-weighted distance, and give 2.39 eV to phonons, so the emission peaks at 0.19 eV. Of that relaxation, 0.30 eV is the correction for the cell's size, mostly for the ions' polarisation beyond it. The motion and its forces are only those within the cell. By the forces that set off that motion, the phonons' mean energy is 79 meV, and so the Huang–Rhys factor is 30. That makes the band 1.02 eV wide at half its height in the cold, and 1.07 eV at 300 K. The two states' parabolas cross 0.00 eV up, which is the classical barrier to capture without light. Any error in HSE06's gap passes into these energies. Stiff modes rule the phonons' mean energy, so the Huang–Rhys factor is a lower bound. By these energies so much of what the capture frees goes to phonons that it would hardly give light, so its peak and width are only for information. In our tests in GaN, this method's emission peaks were 0.15 to 0.9 eV too low.", "F₂ and O₂ are taken as no richer than at 1000 K and 1 bar, and all else is at 0 K. With the Fermi level less than 0.05 eV above the valence-band top its energy is below zero, so it would form until it had pushed the Fermi level back.", "Only the nearest neighbours are listed, so longer bonds may be left out. HSE06 often makes so wide a gap too narrow, by a few tenths of an eV or, in the widest, by over 2 eV, so levels may lie further from one edge or both than is given, and one just inside the true gap may be missed. The edges' error also passes into the formation energies of charged states, and of those with a shallow or localised carrier."], "on_the_method": {"known_error": "Twenty donors' levels were 0.15 eV from measured ones on average, but the seven deeper than 0.1 eV were 0.4 off and the worst 1.4; formation energies were 0.5 eV off for Schottky and Frenkel pairs, nearly all in halides, and a like calculation of neutral oxygen vacancies was 0.8 eV off."}}, "run_times": {"this_property": ["Our DFT code, r²SCAN single point (10 atoms, 48 k-points): 8 s on 4 vCPUs (AMD EPYC).", "Our DFT code, HSE06 single point with band energies (10 atoms, 48 k-points, bands at 2 k-points): 8.1 min on 16 vCPUs (AMD EPYC).", "Our DFT code, r²SCAN single point with band energies (10 atoms, 105 k-points, bands at 4 k-points): 11 s on 4 vCPUs (AMD EPYC).", "Our DFT code, r²SCAN DFPT Γ-point phonons, permittivity and Born charges with their ground state (10 atoms, 48 k-points, further k-points of its own for the field's response): 30 s on 16 vCPUs (AMD EPYC).", "pydefect, finite-size charge corrections, 19 runs: 2 to 4 s each on 4 vCPUs, summing to 51 s.", "Its runs, timed or not, include those on the perfect crystal, and any on an element, but not those behind its hull of competing phases."]}}